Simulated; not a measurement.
{"material": "amorphous SiO₂/largely crystalline HfO₂ with an oxide layer of 50% Hg and 50% Sc", "family": "dipole layers between amorphous silica and largely crystalline hafnia", "design": {"dopant": "Sc", "codopant": "Hg", "share": 50}, "added_cations_1e14_per_cm2": {"Hg": 3.63, "Sc": 3.63}, "method": "Learned potentials made this structure. NEP89 quenched the two films, and PET-MAD relaxed them, and then, with every mass set to 25 u, melted the middle of the stack at 5000 K, held it at 3200 K for 4.5 ps, cooled it to 1400 K in 9 ps and then to 100 K, and relaxed it. r²SCAN at 500 eV (PAW, Γ point, dipole correction) then relaxed it for up to 12 steps, towards 0.12 eV/Å. Atoms tagged 0 stayed where the potentials put them, and those tagged 2 moved as one body. The undoped stacks' and crystalline oxides' values were calculated beforehand in the DFT code, with the same PAW files. A threshold shift is the vacuum step of a blank, which is the same stack with a layer of HfO₂, less this stack's.", "check_against_measurements": "This method missed its check: for six elements, differences between mean shifts were 0.32 V off, where 0.25 was allowed and predicting no change gives 0.44. That supports a large change's direction, and not its size. The other quantities are unchecked. No measured shift was compared for Hg. Measured with Sc alone, in other stacks: −0.05 V for a whole film of its oxide, with fixed charge taken out (Adachi et al., ECS Transactions 11(4), 157, 2007).", "limits": "There is no silicon channel, gate metal or fixed charge, and the layer was put at the interface by hand. The potentials have no explicit long-range electrostatics. PET-MAD's energies favour large dipoles more than r²SCAN's do, so it probably exaggerates differences between layers. The slab's free faces can set its gap. The melt's height is fixed by an assumed volume for each oxide, which the added thickness mostly repeats.", "note": "This is one small glass. Its step scatters from glass to glass by 0.6 to 1.2 V, depending on the layer, so only the mean of many is a prediction. A state's shares are as the DFT code divides it among the atoms, and another division would give other shares.", "zero_of_the_shifts": "The blank only adds HfO₂ to HfO₂, which should shift nothing, yet its vacuum step lies 0.26 ± 0.05 V from that of the stack with no layer, for an unknown cause. So the zero of these shifts is unsure by about that much, and those from the blank were mostly more negative than the measured ones.", "r2SCAN": {"vacuum_step_hafnia_less_silica_eV": -1.784, "slab_gap_eV": 0.937, "highest_filled_state_shares": {"O": 0.94, "Si": 0.0, "Hf": 0.06, "Sc": 0.0, "Hg": 0.0}, "lowest_empty_state_shares": {"O": 0.44, "Si": 0.0, "Hf": 0.03, "Sc": 0.02, "Hg": 0.51}, "threshold_shift_V": -0.215, "largest_force_left_eV_per_angstrom": 1.116, "dopants": {"Hg": {"effective_coordination_number": 2.51, "oxygen_bond_angstrom": 2.13, "share_of_its_oxygens_on_Si": 0.64, "share_of_its_oxygens_on_Hf": 0.45}, "Sc": {"effective_coordination_number": 4.5, "oxygen_bond_angstrom": 2.033, "share_of_its_oxygens_on_Si": 0.62, "share_of_its_oxygens_on_Hf": 0.44}}, "Si_O_Si_bridges": 40, "oxygens_on_one_Si": 16, "O_O_bonds": 0}, "HSE06_on_that_structure": {"vacuum_step_hafnia_less_silica_eV": -1.85, "slab_gap_eV": 1.91}, "structure_from_the_learned_potentials": {"cell_angstrom": [10.5, 10.5, 29.0], "elements": "O O O O Si O O Si O O O Si O O Si O O Si O O O O O O O O O O Si O Si O Si O O Si O Si O O O O Si O Si O O Si O O Si Si Si O O Si O O O O O Si Si O Si Si O Si Si Si O O O O O O O O O O O Hf Hf O Hf Hf O O O O O O O O O O O O O Hf O Hf O Hf O O O Hf O O O O Hf O O O O O Hf O Hf O Hf Hf Hf Hf Hf Hf Hf Hf O O O Hf Hf O O Hf O O O Hf O Hf O Sc Sc Sc O O O O Sc Hg O Hg Hg O O Hg O O", "tags": "101111010100111100110011010010011000100010010101010101110000000101001001112111112221212111222121222222121211122211112212112111112122122222221112111111111111111111", "positions_angstrom": [[1.949, 4.039, 10.035], [8.316, 8.392, 5.467], [3.854, 3.67, 11.757], [1.126, 10.309, 12.25], [9.277, 1.637, 15.073], [7.899, 7.541, 11.922], [6.318, 6.711, 5.288], [4.43, 3.068, 13.148], [1.421, 1.264, 5.542], [6.496, 1.312, 9.86], [6.534, 1.057, 5.967], [5.37, 5.598, 5.98], [4.174, 10.193, 10.242], [4.273, 4.964, 9.503], [9.388, 6.938, 11.564], [0.475, 3.105, 12.111], [9.181, 1.003, 5.608], [1.27, 0.757, 8.839], [6.883, 9.951, 12.228], [0.992, 1.761, 10.015], [0.269, 9.429, 5.743], [5.67, 9.144, 5.775], [7.301, 1.595, 17.726], [3.609, 7.549, 9.114], [2.613, 5.385, 7.583], [4.94, 4.286, 14.06], [7.86, 4.992, 8.144], [8.038, 2.604, 7.325], [3.553, 3.685, 10.188], [3.978, 0.631, 5.743], [2.709, 4.539, 6.199], [9.225, 6.131, 10.14], [4.018, 8.56, 10.361], [3.137, 3.019, 6.496], [5.168, 0.045, 8.04], [8.206, 8.943, 8.367], [1.242, 9.804, 9.619], [0.126, 0.5, 6.126], [1.202, 4.577, 5.606], [2.591, 0.856, 7.912], [5.514, 1.913, 12.82], [9.595, 8.329, 7.788], [6.825, 8.054, 6.049], [5.5, 8.088, 10.88], [2.78, 1.459, 6.411], [4.072, 2.269, 9.543], [8.992, 4.563, 5.805], [6.14, 2.326, 16.823], [10.44, 6.802, 5.814], [4.753, 8.71, 18.13], [10.389, 5.257, 6.287], [1.26, 9.159, 11.144], [3.793, 6.082, 8.424], [9.65, 6.04, 12.9], [9.679, 3.635, 9.848], [6.981, 8.7, 11.246], [3.939, 5.173, 5.311], [8.042, 10.459, 7.802], [7.034, 8.044, 7.678], [0.086, 0.824, 7.738], [4.993, 6.322, 7.38], [9.786, 8.22, 6.173], [7.77, 4.099, 6.795], [7.917, 9.023, 9.93], [9.235, 4.966, 9.014], [4.997, 0.884, 9.462], [6.305, 4.276, 6.136], [5.329, 0.082, 6.417], [0.615, 3.242, 10.538], [7.97, 1.132, 6.69], [10.423, 5.112, 7.922], [2.719, 8.401, 11.338], [4.086, 7.041, 16.215], [9.832, 3.5, 20.043], [5.738, 7.048, 23.658], [9.915, 7.046, 20.102], [4.653, 3.504, 20.083], [4.617, 7.045, 20.108], [4.644, 0.171, 19.96], [2.212, 8.673, 18.09], [8.501, 1.797, 21.895], [1.781, 8.794, 23.284], [4.367, 0.045, 22.185], [3.604, 3.707, 16.396], [9.614, 3.547, 22.185], [6.098, 5.314, 19.66], [5.779, 5.291, 21.702], [2.178, 5.348, 18.086], [9.903, 1.73, 18.129], [7.212, 9.037, 17.671], [8.18, 7.043, 23.71], [2.928, 0.044, 23.708], [3.252, 5.295, 21.896], [9.813, 10.486, 20.051], [0.487, 7.046, 23.656], [10.042, 9.03, 17.908], [5.738, 3.544, 23.66], [0.53, 8.793, 21.699], [2.928, 3.544, 23.712], [1.78, 5.294, 23.284], [8.179, 0.044, 23.708], [7.033, 8.793, 23.285], [1.814, 0.008, 19.77], [1.781, 1.792, 23.284], [1.876, 7.01, 19.889], [0.529, 5.295, 21.698], [6.578, 3.864, 16.705], [0.642, 8.698, 19.558], [9.838, 5.053, 17.945], [3.251, 1.796, 21.896], [8.503, 8.794, 21.895], [8.5, 5.295, 21.894], [5.876, 8.233, 16.338], [7.221, 0.04, 19.757], [6.7, 6.521, 15.629], [4.925, 2.043, 17.953], [8.179, 3.546, 23.712], [5.779, 1.786, 21.702], [3.337, 6.987, 18.485], [0.528, 1.786, 21.7], [3.323, 3.666, 18.431], [5.855, 9.371, 14.855], [7.031, 1.793, 23.286], [6.199, 8.73, 19.561], [3.277, 10.401, 18.352], [0.566, 5.33, 19.522], [0.78, 1.803, 19.595], [8.787, 3.44, 17.931], [4.366, 3.546, 22.188], [6.1, 1.764, 19.647], [2.928, 7.044, 23.71], [5.779, 8.792, 21.702], [1.82, 3.562, 19.813], [9.617, 0.045, 22.183], [7.031, 5.294, 23.286], [3.251, 8.794, 21.895], [0.488, 3.546, 23.654], [4.366, 7.046, 22.185], [5.739, 0.046, 23.658], [0.487, 0.045, 23.656], [5.561, 1.628, 15.511], [8.703, 10.448, 18.186], [7.194, 3.605, 19.392], [9.617, 7.045, 22.183], [3.145, 2.213, 13.822], [3.399, 1.812, 15.816], [1.325, 1.594, 13.019], [5.05, 5.064, 15.867], [2.367, 1.816, 18.023], [8.976, 2.952, 15.939], [0.357, 1.491, 14.695], [4.791, 5.36, 18.147], [6.44, 0.497, 13.927], [8.192, 6.2, 14.297], [8.931, 0.236, 15.936], [0.162, 9.422, 15.538], [7.576, 1.72, 11.569], [8.278, 1.512, 13.736], [3.339, 10.457, 16.345], [2.39, 8.182, 15.451], [7.112, 6.969, 19.489], [0.065, 8.043, 11.322]]}, "structure_after_r2SCAN": {"cell_angstrom": [10.5, 10.5, 29.0], "elements": "O O O O Si O O Si O O O Si O O Si O O Si O O O O O O O O O O Si O Si O Si O O Si O Si O O O O Si O Si O O Si O O Si Si Si O O Si O O O O O Si Si O Si Si O Si Si Si O O O O O O O O O O O Hf Hf O Hf Hf O O O O O O O O O O O O O Hf O Hf O Hf O O O Hf O O O O Hf O O O O O Hf O Hf O Hf Hf Hf Hf Hf Hf Hf Hf O O O Hf Hf O O Hf O O O Hf O Hf O Sc Sc Sc O O O O Sc Hg O Hg Hg O O Hg O O", "tags": "101111010100111100110011010010011000100010010101010101110000000101001001112111112221212111222121222222121211122211112212112111112122122222221112111111111111111111", "positions_angstrom": [[1.934, 3.986, 9.962], [8.316, 8.392, 5.467], [3.827, 3.599, 11.688], [1.118, 10.202, 12.29], [9.076, 1.541, 14.964], [7.876, 7.42, 11.909], [6.318, 6.711, 5.288], [4.342, 2.86, 13.015], [1.421, 1.264, 5.542], [6.488, 1.3, 9.854], [6.534, 1.057, 5.967], [5.37, 5.598, 5.98], [4.199, 10.162, 10.246], [4.266, 4.958, 9.502], [9.399, 6.904, 11.547], [0.441, 3.147, 12.089], [9.181, 1.003, 5.608], [1.27, 0.757, 8.839], [6.861, 9.781, 12.276], [0.965, 1.707, 10.081], [0.269, 9.429, 5.743], [5.67, 9.144, 5.775], [7.06, 1.422, 17.61], [3.579, 7.548, 9.102], [2.613, 5.385, 7.583], [4.919, 4.007, 13.976], [7.86, 4.992, 8.144], [8.038, 2.604, 7.325], [3.54, 3.652, 10.118], [3.978, 0.631, 5.743], [2.709, 4.539, 6.199], [9.244, 6.118, 10.134], [4.021, 8.532, 10.347], [3.137, 3.019, 6.496], [5.168, 0.045, 8.04], [8.206, 8.943, 8.367], [1.262, 9.796, 9.626], [0.126, 0.5, 6.126], [1.202, 4.577, 5.606], [2.591, 0.856, 7.912], [5.339, 1.636, 12.722], [9.595, 8.329, 7.788], [6.825, 8.054, 6.049], [5.488, 8.009, 10.857], [2.78, 1.459, 6.411], [4.071, 2.244, 9.49], [8.992, 4.563, 5.805], [5.891, 2.108, 16.702], [10.44, 6.802, 5.814], [4.587, 8.636, 17.842], [10.389, 5.257, 6.287], [1.267, 9.106, 11.123], [3.793, 6.082, 8.424], [9.71, 5.994, 12.869], [9.674, 3.621, 9.821], [6.974, 8.589, 11.225], [3.939, 5.173, 5.311], [8.042, 10.459, 7.802], [7.034, 8.044, 7.678], [0.086, 0.824, 7.738], [4.993, 6.322, 7.38], [9.786, 8.22, 6.173], [7.77, 4.099, 6.795], [7.912, 8.989, 9.94], [9.235, 4.966, 9.014], [4.994, 0.864, 9.451], [6.305, 4.276, 6.136], [5.329, 0.082, 6.417], [0.598, 3.234, 10.506], [7.97, 1.132, 6.69], [10.423, 5.112, 7.922], [2.73, 8.371, 11.346], [4.016, 6.827, 16.013], [9.6, 3.344, 19.838], [5.471, 6.902, 23.473], [9.685, 6.935, 19.868], [4.411, 3.359, 19.89], [4.369, 6.953, 19.888], [4.385, -0.004, 19.783], [2.039, 8.564, 17.849], [8.234, 1.651, 21.711], [1.514, 8.648, 23.099], [4.1, -0.101, 22.0], [3.39, 3.621, 16.247], [9.348, 3.401, 22.0], [5.855, 5.161, 19.499], [5.512, 5.146, 21.517], [1.958, 5.221, 17.931], [9.686, 1.596, 17.94], [7.117, 8.835, 17.578], [7.913, 6.897, 23.526], [2.662, -0.102, 23.524], [2.985, 5.149, 21.712], [9.58, 10.302, 19.83], [0.221, 6.901, 23.471], [9.923, 8.97, 17.606], [5.471, 3.398, 23.475], [0.264, 8.647, 21.514], [2.662, 3.398, 23.527], [1.513, 5.148, 23.099], [7.913, -0.102, 23.524], [6.766, 8.648, 23.101], [1.619, -0.128, 19.59], [1.514, 1.646, 23.1], [1.649, 6.91, 19.686], [0.262, 5.149, 21.513], [6.363, 3.634, 16.612], [0.432, 8.555, 19.383], [9.592, 4.935, 17.779], [2.985, 1.65, 21.711], [8.236, 8.648, 21.71], [8.233, 5.15, 21.709], [5.909, 7.952, 16.254], [6.964, -0.105, 19.618], [6.672, 6.245, 15.484], [4.651, 1.812, 17.804], [7.912, 3.4, 23.527], [5.512, 1.64, 21.518], [3.124, 6.853, 18.265], [0.261, 1.64, 21.515], [3.094, 3.548, 18.277], [5.642, 9.212, 14.887], [6.764, 1.647, 23.102], [5.938, 8.578, 19.418], [3.046, 10.32, 18.218], [0.329, 5.194, 19.334], [0.532, 1.695, 19.43], [8.547, 3.324, 17.766], [4.099, 3.4, 22.004], [5.868, 1.625, 19.506], [2.662, 6.898, 23.525], [5.513, 8.646, 21.517], [1.592, 3.417, 19.636], [9.35, -0.1, 21.998], [6.765, 5.148, 23.102], [2.985, 8.649, 21.71], [0.222, 3.4, 23.469], [4.1, 6.9, 22.001], [5.472, -0.1, 23.473], [0.221, -0.101, 23.471], [5.273, 1.405, 15.41], [8.443, 10.342, 18.029], [6.952, 3.446, 19.258], [9.35, 6.899, 21.998], [2.956, 2.127, 13.652], [3.163, 1.84, 15.595], [1.122, 1.529, 12.914], [4.961, 4.874, 15.708], [2.129, 1.676, 17.819], [8.818, 2.894, 15.785], [0.211, 1.301, 14.704], [4.576, 5.217, 17.96], [6.34, 0.326, 13.868], [8.204, 6.002, 14.192], [8.555, 0.193, 15.787], [0.403, 9.809, 16.016], [7.563, 1.607, 11.524], [8.162, 1.48, 13.581], [2.658, 10.387, 15.979], [3.004, 8.422, 15.111], [6.856, 6.817, 19.302], [0.06, 8.013, 11.299]]}, "run_times": ["melt and quench of 2 cells with the learned potential PET-MAD, 64 runs (162 atoms): 2,800 to 8,957 s each on 4 vCPUs (AMD EPYC, Intel Xeon).", "r²SCAN relaxation, 122 runs (162 atoms): 133 to 1,452 s each on 16 vCPUs (AMD EPYC, Intel Xeon).", "HSE06 single point, 2 runs (162 atoms): 422 to 810 s each on 16 vCPUs (AMD EPYC, Intel Xeon)."]}